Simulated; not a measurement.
{"formula": "Pd5CuZn2", "space_group": "Pbam", "property": "Bader charges", "method": {"name": "r²SCAN, with Bader's analysis of the density", "program": "our DFT code", "known_error": "In our tests on over 100 crystals, our DFT code's and VASP's mean charges of an element differed by 0.01 e in the median, and by about 0.3 e at most, in perchlorates, where our DFT code's match a calculation with all the electrons."}, "notes": ["Sites are numbered by element in the order of the structure's list, and are given only where an element's atoms differ by 0.05 e or more.", "A Bader charge is not an oxidation state: in a salt it's usually smaller, and in an alloy it also counts how the atoms share the space.", "Our own script averages the atoms' charges, and gives any maximum of the density on a bond between two like atoms of a non-metal or metalloid to those atoms.", "Electrons between the atoms, as in an electride, count as an atom's unless the density has a maximum there."], "values": {"mean_charges_e": {"Pd": -0.26, "Cu": 0.23, "Zn": 0.54}, "charges_of_unlike_sites_e": {"Pd1": -0.28, "Pd2": -0.23, "Pd3": -0.29}, "mean_basin_volumes_Å3": {"Pd": 15.9, "Cu": 10.9, "Zn": 11.0}}, "structure": {"cell": {"a": 5.285, "b": 10.214, "c": 4.173}, "sites": [["Pd", "2a", 0, 0, 0], ["Pd", "4g", 0.1321, 0.2633, 0], ["Pd", "4h", 0.1695, 0.6137, 0.5], ["Cu", "2c", 0, 0.5, 0], ["Zn", "4h", 0.1633, 0.87, 0.5]], "relaxed_in": "r²SCAN", "starting_structure": "a calculated one from the Alexandria database"}, "ground_state": {"method": "r²SCAN", "program": "our DFT code", "energy_above_hull_meV_per_atom": 32, "magnetic_order": "none"}, "run_times": {"this_property": ["Our DFT code, r²SCAN single point with Bader charges (16 atoms, 378 k-points): 31 s on 16 vCPUs (Intel Xeon)."]}}